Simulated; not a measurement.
{"formula": "CuCdAlS3", "space_group": "Cm", "property": "relaxed structure and formation energy", "method": {"name": "r²SCAN", "program": "dft", "known_error": "On compounds other than oxides and halides in our tests, it missed measured formation enthalpies by 0.06 eV per atom and volumes by 1.6% on average. Its competing phases and elements may have used one too. Put on one zero, their energies agreed within 0.13 meV per atom in nine of ten, but about one magnetic run in fifty ended in another state."}, "notes": ["A learned potential took the relaxation's first steps, and DFT finished it. No distortion of lower symmetry was looked for, except any that an order of spins or orbitals brings, so the crystal may be unstable against one.", "The hull is built from a list of measured and predicted phases of these elements, in the same method. Most of those were relaxed by a learned potential and then loosely by DFT, which in a few left the potential's cell as it was.", "In our tests the cohesive energies of 22 transition metals missed by 0.4 eV per atom on average, and a compound carries its elements' errors in proportion.", "A label such as S1 counts that element's sites, in the structure's order.", "Our list of phases has no other structure of this formula, so none was compared.", "r²SCAN puts Cu's and Ag's filled d levels too high, so such a compound's gap is typically 0.6 to 1.1 eV too narrow, and can close."], "structure": {"cell": {"a": 12.811, "b": 3.834, "c": 5.531, "beta": 115.36}, "sites": [["Cu", "2a", 0, 0, 0], ["Cd", "2a", 0.331, 0, 0.3161], ["Al", "2a", 0.6573, 0, 0.632], ["S", "2a", 0.1497, 0, 0.8632], ["S", "2a", 0.5083, 0, 0.2315], ["S", "2a", 0.8283, 0, 0.6111]], "relaxed_in": "r²SCAN", "before_relaxation": {"source": "a calculated one, made by putting other elements into a structure from the Materials Project or the Crystallography Open Database and relaxing it with the learned potential PET-OMat", "space_group": "Cm", "cell": {"a": 12.905, "b": 3.883, "c": 5.535, "beta": 115.28}, "sites": [["Cu", "2a", 0, 0, 0], ["Cd", "2a", 0.3299, 0, 0.3146], ["Al", "2a", 0.6564, 0, 0.6287], ["S", "2a", 0.1487, 0, 0.8597], ["S", "2a", 0.507, 0, 0.2269], ["S", "2a", 0.8277, 0, 0.6099]]}}, "values": {"formation_energy_eV_per_atom": -0.889, "energy_above_hull_meV_per_atom": 28, "cohesive_energy_eV_per_atom": 3.79, "band_gap_eV": 1.08, "gap_is_direct": true, "least_direct_gap_eV": 1.08, "density_g_per_cm3": 4.05, "volume_Å3_per_atom": 20.46, "magnetic_order": "none", "dimensions_of_bonding": 3, "is_polar": true, "nearest_neighbours_Å": {"Al–S": 2.22, "Cu–S": 2.28, "Cd–S": 2.51}, "neighbours": {"Cu": "4 S (2 at 2.28, 1 at 2.33 and 1 at 2.34 Å) [CuS₄ tetrahedron, angles 106 to 114°]", "Cd": "4 S (1 at 2.51, 2 at 2.53 and 1 at 2.59 Å) [CdS₄ tetrahedron, angles 99 to 113°]", "Al": "4 S (1 at 2.22, 1 at 2.24 and 2 at 2.33 Å) [AlS₄ tetrahedron]", "S1": "2 Al at 2.33 Å, 1 Cu at 2.34 Å and 1 Cd at 2.59 Å", "S2": "1 Al at 2.22 Å, 2 Cu at 2.28 Å and 1 Cd at 2.51 Å", "S3": "1 Al at 2.24 Å, 1 Cu at 2.33 Å and 2 Cd at 2.53 Å"}, "shortest_distances_of_other_pairs_Å": {"Cu–Al": 3.73, "Cd–Al": 3.78, "Cu–Cd": 3.83, "Cu–Cu": 3.83, "Cd–Cd": 3.83, "Al–Al": 3.83}, "lowest_mixture_of_other_formulas": [{"formula": "CuAlS2", "space_group": "I-42d", "share_of_atoms": 0.667, "formation_energy_eV_per_atom": -0.971, "structure_is_from": "the Materials Project"}, {"formula": "CdS", "space_group": "P6_3mc", "share_of_atoms": 0.333, "formation_energy_eV_per_atom": -0.81, "structure_is_from": "the Materials Project"}], "energy_above_that_mixture_meV_per_atom": 28}, "notes_on_the_results": {"notes": ["Through its 4 S, Cu shares corners with 2 Cu (Cu–S–Cu 114°), 5 Cd and 5 Al. Through its 4 S, Cd shares corners with 5 Cu, 2 Cd (Cd–S–Cd 99°) and 5 Al. Through its 4 S, Al shares corners with 5 Cu, 5 Cd and 2 Al (Al–S–Al 111°).", "The formation energy is relative to fcc Cu, hcp Cd, fcc Al and orthorhombic S₈.", "No moments survive from a start with parallel spins.", "The band gap is direct, at Γ. The valence bands are as high at the zone-boundary point k = (1, 0, 0), to within 0.01 eV. Here k is in the reciprocal axes of the conventional cell."]}, "run_times": {"relaxation_and_ground_state": ["The learned potential PET-MAD, first guess at the structure, which DFT may not use (6 atoms): 17 s on 4 vCPUs (AMD EPYC).", "r²SCAN single point, 2 runs (6 atoms): 6 s (64 k-points, spin-polarised) and 12 s (320 k-points) on 4 vCPUs (AMD EPYC).", "r²SCAN relaxation (6 atoms, 64 k-points, 4 steps): 7 s on 4 vCPUs (AMD EPYC).", "r²SCAN single point with band energies, 2 runs (6 atoms, 64 k-points): 6 s (bands at 11 k-points) and 11 s (bands at 141 k-points) on 4 vCPUs (AMD EPYC).", "Together these used 3.9 vCPU-minutes."]}}